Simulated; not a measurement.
{"formula": "SrRuGe", "space_group": "P4/nmm", "property": "Bader charges", "method": {"name": "r²SCAN+rVV10, with Bader's analysis of the density", "program": "our DFT code", "known_error": "In our tests on over 100 crystals, our DFT code's and VASP's mean charges of an element differed by 0.01 e in the median, and by about 0.3 e at most, in perchlorates, where our DFT code's match a calculation with all the electrons."}, "notes": ["A Bader charge is not an oxidation state: in a salt it's usually smaller, and in an alloy it also counts how the atoms share the space.", "Our own script averages the atoms' charges, and gives any maximum of the density on a bond between two like atoms of a non-metal or metalloid to those atoms.", "Electrons between the atoms, as in an electride, count as an atom's unless the density has a maximum there."], "structure": {"origin_choice": 2, "cell": {"a": 4.372, "c": 7.138}, "sites": [["Sr", "2c", 0.25, 0.25, 0.3132], ["Ru", "2a", 0.75, 0.25, 0], ["Ge", "2c", 0.25, 0.25, 0.8344]], "relaxed_in": "r²SCAN+rVV10", "starting_structure": "a calculated one from the Open Quantum Materials Database"}, "values": {"mean_charges_e": {"Sr": 1.28, "Ru": -0.65, "Ge": -0.63}, "mean_basin_volumes_Å3": {"Sr": 21.7, "Ru": 19.9, "Ge": 26.7}}, "ground_state": {"method": "r²SCAN+rVV10", "program": "our DFT code", "energy_above_hull_meV_per_atom": 2, "magnetic_order": "none"}, "run_times": {"this_property": ["Our DFT code, r²SCAN+rVV10 single point with Bader charges (6 atoms, 640 k-points): 14 s on 4 vCPUs (AMD EPYC)."]}}